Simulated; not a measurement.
{"formula": "LaZrTaN3", "space_group": "P2_1/m", "property": "plasma frequency and Fermi velocity", "method": {"name": "r²SCAN", "program": "The DFT code and BoltzTraP2 26.3.1", "known_error": "In our tests on 28 metals, its plasma frequencies missed the measured ones by 13% in the median and were mostly too high, most of all in the magnets Fe and FeSn, at 1.7 and 2.6 times the measured."}, "notes": ["BoltzTraP2 interpolated the bands from 2604 irreducible k-points. The sums over the Fermi surface are at 300 K, without spin–orbit coupling. The plasma frequency is Drude's, unscreened. All electrons are taken to have one mean free path λ, which isn't calculated. Correlations that make electrons heavier are left out."], "structure": {"cell": {"a": 5.803, "b": 3.317, "c": 8.567, "beta": 103.71}, "sites": [["La", "2e", 0.1454, 0.25, 0.1904], ["Zr", "2e", 0.7322, 0.25, 0.4514], ["Ta", "2e", 0.3778, 0.25, 0.86], ["N", "2e", 0.0685, 0.25, 0.6567], ["N", "2e", 0.533, 0.25, 0.6523], ["N", "2e", 0.7321, 0.25, 0.0159]], "relaxed_in": "r²SCAN", "starting_structure": "a calculated one from the Alexandria database"}, "values": {"plasma_frequency_eV": 2.83, "rms_fermi_velocity_1e5_m_per_s": 3.74, "resistivity_times_mean_free_path_1e-16_ohm_m2": 23.9, "lowest_plasma_frequency_eV": 2.21, "highest_plasma_frequency_eV": 3.56, "resistivity_times_mean_free_path_along_best_axis_1e-16_ohm_m2": 15.6, "resistivity_times_mean_free_path_along_worst_axis_1e-16_ohm_m2": 37.4}, "ground_state": {"method": "r²SCAN", "program": "dft", "energy_above_hull_meV_per_atom": 54, "magnetic_order": "none"}, "notes_on_the_results": {"notes": ["The plasma frequency is 3.56 eV along b, 2.54 at 6° from [10−1] and 2.21 at 24° from the normal to the bc plane, with a root mean square of 2.83. On their own k-mesh, these sums have 0.29 states per eV and atom at the Fermi level.", "The resistivity times λ is 15.6 × 10⁻¹⁶ Ω m² along b, 28.5 at 3° from [10−1] and 37.4 at 19° from [101], with a harmonic mean of 23.9."]}, "run_times": {"this_property": ["r²SCAN single point with band energies, 8 runs (12 atoms, 294 k-points): from 11 s (bands at 130 k-points) to 31 s (bands at 1,302 k-points) on 16 vCPUs (AMD EPYC), summing to 2.7 min.", "BoltzTraP2, band interpolation and Boltzmann transport, 4 runs (12 atoms, 5 bands): from 2 s (130 irreducible k-points) to 26 s (2,604 irreducible k-points) on 4 vCPUs (Intel Xeon), summing to 35 s.", "Together these used 46 vCPU-minutes."]}}